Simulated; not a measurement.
{"formula": "TlCrAsO6", "space_group": "C2", "property": "refractive index and optical absorption", "method": {"name": "r²SCAN by independent particles, moved to HSE06's gap, without excitons, local fields, phonons or spin–orbit coupling", "program": "dft", "known_error": "We have no test on magnets, and in our tests on 54 other crystals with direct gaps over 1.2 eV, it missed the refractive index measured below the gap by 3% on average."}, "notes": ["HSE06 can hold up moments and open a false gap in a compound that is really a metal, as many with one d electron or a mixed valence are.", "The onsets share the error of HSE06's gap. In our tests on 44 magnetic insulators of 3d metals, HSE06 missed the measured gap, mostly an edge of absorption, by 0.7 eV on average, and was usually too wide.", "Coordinates of k are in the reciprocal axes of the conventional cell.", "The remaining notes are on the crystal's structure and ground state.", "r²SCAN can choose the wrong magnetic order, or give one to a crystal that really has none."], "caution": "Some of these results are doubtful; see the notes after them.", "values": {"refractive_index_at_long_wavelengths": 2.39, "electronic_permittivity": 5.73, "refractive_index_at_589_nm": 2.76, "refractive_index_at_589_nm_by_polarisation": {"at 29° from c": 2.36, "along b": 2.89, "at 30° from a": 3.0}, "birefringence_at_long_wavelengths": 0.244, "birefringence_at_589_nm": 0.64, "abbe_number": null, "onset_of_direct_absorption_at_1_per_μm_eV": 1.95, "onset_above_band_gap_eV": 0.0, "onset_of_direct_absorption_at_10_per_μm_eV": 2.26, "direct_absorption_at_589_nm_per_μm": 7.1, "efficiency_of_an_ideal_solar_cell_0.5_μm_thick_by_direct_absorption_percent": 23.3}, "structure": {"cell": {"a": 4.994, "b": 8.506, "c": 4.719, "beta": 91.5}, "sites": [["Tl", "2a", 0, 0, 0], ["Cr", "2b", 0, 0.6708, 0.5], ["As", "2b", 0, 0.3283, 0.5], ["O", "4c", 0.1309, 0.4904, 0.713], ["O", "4c", 0.1794, 0.1857, 0.7188], ["O", "4c", 0.1943, 0.8094, 0.7169]], "relaxed_in": "r²SCAN", "starting_structure": "a calculated one from the Alexandria database"}, "ground_state": {"method": "r²SCAN", "program": "dft", "energy_above_hull_meV_per_atom": 35, "magnetic_order": "ferromagnetic", "kind_of_order_is_decided_in_this_method": false}, "notes_on_the_results": {"notes": ["Every transition is moved up by 1.66 eV, which makes the least direct gap 1.95 eV, as in HSE06. That is also its band gap.", "The transition across r²SCAN's least direct gap, at the zone-boundary point k = (0, 1, 0), is weak: its Kane energy 2|p|²/m is 0.07 eV, as a mean over polarisations. No transition at that point up to 3.0 eV higher has a mean Kane energy of 1 eV.", "Some polarisation reaches 1 per μm at 1.95 eV, and at 2.10 eV all of them do, a spread of 0.15 eV. The first polarisation lies at 17° from a and the last nearly perpendicular to the ab plane, 76° apart.", "Up to 9 eV, the mean ε₂, smoothed by 0.1 eV, has peaks of 4.4 at 2.8 eV, 3.3 at 4.5 eV and 6.1 at 6.4 eV.", "Light of 589 nm lies above the direct gap, so the index there is the real part of a complex one, which we haven't tested and which can change fast with the wavelength. The mean index doesn't rise from 656 nm to 486, where it is 2.75 and 2.42, so it has no Abbe number.", "Sunlight (AM1.5G) offers 15.7 mA/cm² above the band gap of 1.95 eV, of which a film 500 nm thick on a mirror, with no reflection at its front, absorbs 15.3. With only the radiative loss of a perfect absorber with that gap, a film's efficiency would be 23.3%. That is as uncertain as the absorption near the edge.", "The shift exceeds the gap that it corrects, so the strength of the absorption near the edge is uncertain. Where that absorption is strong, the index is uncertain too, even at long wavelengths. In a magnet one shift for all transitions is crude, and those within an ion's own shell, which colour many such crystals, are missing. If p, d or f levels of Tl form a band edge, spin–orbit coupling mixes them, which can brighten a weak or forbidden transition, though not one that parity forbids, and can shrink the spread between polarisations.", "The remaining notes are on the crystal's structure and ground state.", "The magnetic order is undecided, since the lowest states are too close to rank with confidence.", "The gap depends on the order: in r²SCAN and on the same k-points, another state, with opposed spins and no net moment, has a gap that is 0.24 eV wider.", "Without a U, the gap in r²SCAN of a compound with moments on an open d shell can be several times too narrow."]}, "run_times": {"this_property": ["HSE06 single point with band energies (9 atoms, 80 k-points, bands at 7 k-points, spin-polarised): 53 s on 16 vCPUs (Intel Xeon).", "r²SCAN single point with independent-particle optics (9 atoms, 384 k-points, 96-point k-mesh for the optics, 69 bands, k·p interpolation between the k-points, spin-polarised): 34 s on 16 vCPUs (Intel Xeon).", "r²SCAN single point with independent-particle optics (9 atoms, 384 k-points, 1 k-point for the optics, 16 empty bands, spin-polarised): 56 s on 16 vCPUs (Intel Xeon).", "Together these used 38 vCPU-minutes."]}}